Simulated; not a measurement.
{"formula": "EuZnSb2", "space_group": "P4/nmm", "property": "Mössbauer parameters", "of": {"nucleus": "121Sb"}, "method": {"name": "r²SCAN+rVV10", "program": "dft", "known_error": "In our tests its isomer shifts missed 16 measured ones by 0.5 mm/s on average, and its quadrupole couplings missed 83 measured ones of various elements, three of them Sb's, by 10% in the median."}, "notes": ["The parameters are for atoms at rest. Velocities are for the γ ray of 37.13 keV. The coupling is eQVzz, for the ground level's tabulated quadrupole moment Q of −543 mb (Stone, IAEA, INDC(NDS)-0833, 2021). A site's number counts its element's sites in the structure's order.", "The hyperfine field rests on the calculated magnetic order, leaves out its orbital and dipolar parts, and isn't given as a value. At Sb in Pd₂MnSb it was 15% too large (Phys. Rev. C 13, OSTI 7362589).", "The isomer shift is against InSb, from the density at the nucleus by a straight line that is fitted to the measured shifts of 16 sites. In our tests that line put InSb itself at +0.47 mm/s, and not at zero. How well it ranks similar crystals hasn't been tested.", "Spin–orbit coupling is left out, which can move the gradients at and beside Eu and Sb. In our tests it moved some heavy elements' by next to nothing, and Bi's in Bi₂Se₃ by over half.", "The gradients are those of the magnetic state, whose order, uneven filling of the orbitals or slight distortion can give a site a gradient or an asymmetry that the structure's symmetry forbids.", "The remaining notes are on the crystal's structure and ground state.", "r²SCAN can make the volume of a compound of divalent Eu 5% too small."], "caution": "The crystal's structure or ground state is in some doubt; see the notes after the results.", "structure": {"origin_choice": 2, "cell": {"a": 4.365, "c": 10.754}, "sites": [["Eu", "2c", 0.25, 0.25, 0.2661], ["Zn", "2a", 0.75, 0.25, 0], ["Sb", "2b", 0.75, 0.25, 0.5], ["Sb", "2c", 0.25, 0.25, 0.8443]], "relaxed_in": "r²SCAN+rVV10", "starting_structure": "a calculated one from the Alexandria database"}, "values": {"sites": {"Sb1": {"isomer_shift_mm_per_s": -1.06, "quadrupole_coupling_mm_per_s": 19.1, "Vzz_1e21_V_per_m2": -43.6, "asymmetry": 0, "Vzz_axis": "along c", "contact_hyperfine_field_T": null}, "Sb2": {"isomer_shift_mm_per_s": 0.58, "quadrupole_coupling_mm_per_s": -1.4, "Vzz_1e21_V_per_m2": 3.2, "asymmetry": 0, "Vzz_axis": "along c", "contact_hyperfine_field_T": null}}, "mean_isomer_shift_mm_per_s": -0.24}, "ground_state": {"method": "r²SCAN+rVV10", "program": "dft", "energy_above_hull_meV_per_atom": 0, "magnetic_order": "antiferromagnetic"}, "notes_on_the_results": {"notes": ["At Sb1 the calculation gives a contact hyperfine field of zero.", "At Sb2 the calculation gives a contact hyperfine field of size 14.4 T.", "By Löwdin's projections, Sb1's valence shell holds 1.61 s and 3.36 p electrons, of which the p orbital along the axis of Vzz holds 1.41 electrons, and the two across it 0.97 each on average; Sb2's valence shell holds 1.60 s and 4.14 p electrons, of which the p orbital along the axis of Vzz holds 1.39 electrons, and the two across it 1.38 each on average. These counts move charge from anions to cations, so they compare only between sites with like neighbours, and to about 0.03 electron. In our tests such counts followed large changes of a gradient, but not always those of about 10%. In a few test crystals an s electron was worth about −19 mm/s of shift, and a p electron +1.", "The remaining notes are on the crystal's structure and ground state.", "r²SCAN puts europium's filled 4f states too high, which often closes a gap. In that functional the crystal's electrons nearly fill whole bands, so the real one may well be a semiconductor.", "Spin–orbit coupling takes the ground state's density of states at the Fermi level from 0.34 to 0.43 per eV per atom.", "r²SCAN+rVV10 can choose the wrong magnetic order in a metal."]}, "run_times": {"this_property": ["r²SCAN+rVV10 single point with electric field gradients, 2 runs (16 atoms, spin-polarised): 65 s (256 k-points) and 90 s (484 k-points) on 16 vCPUs (Intel Xeon).", "r²SCAN+rVV10 single point (16 atoms, 256 k-points, spin-polarised): 83 s on 16 vCPUs (Intel Xeon).", "Together these used 63 vCPU-minutes."]}}